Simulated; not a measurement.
{"subject": "Diffusion of As in place of Si, with one Si vacancy, at charge 0, along the Σ11 (113)[1-10] symmetric tilt boundary of Si (diamond)", "series": ["Vacancies, alone or with a guest, diffusing along the Σ11 (113)[1-10] symmetric tilt boundary of Si (diamond), in which the moving element or its charge changes", "Diffusion of As in place of Si, with one Si vacancy, at charge 0, along grain boundaries of Si (diamond), in which the boundary changes"], "method": "Plane-wave PAW r²SCAN, at a cutoff of 390 eV, with no spin–orbit coupling, zero-point energy, tunnelling or entropy. The periodic cell has 240 sites and one defect, 11.5 Å from its images. Its size is fixed, as are the atoms at its second boundary, 16.9 Å away. The perfect crystal's cell has 216 sites, and meshes that are about as dense. A learned potential proposed the defect's forms and the hops between them, some of several atoms at once, within about 4.5 Å of the boundary. An optimiser of ours then relaxed on r²SCAN's forces the forms that might be lowest, and the forms and saddles of the lowest routes, aiming at 0.03 eV/Å, on 4 k-points and with a Gaussian smearing of 0.01 eV. It passed by those of the host's hops that the potential, corrected by the case's DFT results, put about 0.3 eV or more under their route's top. For some lesser hop it found only a path that stays under the route's top, and no saddle. Hops in which atoms pass from site to site in a ring round the cell were left out. Each relaxed hop was traced from end to end, in steps that move no atom by more than about 0.7 Å, so a short one may have no points but its ends and its top. No frequencies were calculated. Each energy is a single point on 4 k-points, with a search for lower electronic states, extrapolated from a smearing of 0.01 eV. In the hybrids that search is the program's lighter one. The other methods are such single points on r²SCAN's deciding structures, on 4 k-points, scaled to their own volume of Si: HSE06 (300 eV, lengths × 0.999), DD-PBE0 (300 eV, lengths × 1.0024) and PBEsol (300 eV, lengths × 0.9978). Lengths, charges and moments are r²SCAN's. DD-PBE0 is a dielectric-dependent hybrid, whose share of exact exchange, 0.085, is one over r²SCAN's electronic permittivity of the host. Levels are means over the k-points, counted from the perfect crystal's valence edge. One with little share near the defect is the host's. A route is a chain of hops that carries As on without end, at least partly along the named direction, and its migration barrier is its highest point over that defect's lowest form. A guest and its vacancy or extra atom travel together, within about half the cell's width, so routes on which they part are left out. Each migration barrier counts from the lowest state in its own cell, so where the boundary binds the mover it can have a higher one than the crystal and still carry more.", "known_errors": "In random cases with a gap, a second search, twice as hard and on another potential, changed the easiest direction's value by 0.14 eV on average (10% of the mean value), and by over 0.1 eV in 2 of 12, and the other direction's by 0.05 eV on average (3% of the mean value), and by over 0.1 eV in 1 of 10. In tests, mostly of metals' grain boundaries, a new search in a cell of about twice the area changed the easiest direction's value by 0.15 eV on average (8% of the mean value), and by over 0.1 eV in 7 of 12, and the other direction's by 0.13 eV on average (6% of the mean value), and by over 0.1 eV in 3 of 11. One ordered boundary or interface at 0 K isn't a real one, which is more disordered and has many routes.", "lab_check": "Too few measurements could be compared to pass or fail our migration barriers in semiconductors. The mean error of r²SCAN was 1.39 eV for 5 activation energies of guests in polycrystalline Si, two of them of one guest (51% of their size, with 4 of ours too low). A dopant's measured one includes the cost of forming the defect that carries it, which a migration barrier doesn't. Counted instead from the dopant on its site, as we did only afterwards, As's two values are 30 and 33% too low.", "clean_boundary": {"method": "r²SCAN", "crystal": "diamond", "sigma": 11, "disorientation_deg": 50.48, "energy_J_m2": 0.454, "excess_volume_A": 0.49, "work_of_separation_J_m2": 2.76, "roomiest_hole_radius_A": 3.09, "roomiest_hole_radius_in_the_bulk_A": 2.36, "repeat_in_coincidence_cells": 2, "found_by": "A search of 7,319 trials on interatomic potentials, ranked by the learned PET-MAD, varied the grains' slide, the boundary's number of atoms and its repeat, at the crystal's composition. r²SCAN relaxed the lowest candidates, and this is the lowest of those that ended soundly, or the simplest that ties with it."}, "gap_of_the_perfect_crystal_eV": {"r²SCAN": 0.77, "HSE06": 1.13, "DD-PBE0": 0.99, "PBEsol": 0.47}, "in_the_perfect_crystal": [{"defect": "As in place of Si, with one Si vacancy", "searched": {"PET-MAD": {"starts": 13, "forms": 4, "paths": 10}, "r²SCAN": {"forms": 3, "paths": 3, "further_tops_looked_at": 8}}, "forms": [{"form": "A", "As": {"neighbours_A": {"Si": [2.4, 2.4, 2.41]}, "next_atom_beyond_those_A": 3.55, "Voronoi_volume_A3": 24.2, "from_the_nearest_Si_site_A": 0.16, "Bader_charge_e": -0.92, "moment_muB": 0.02}, "emptiest_Si_site_before_it_was_emptied": {"neighbours_A": {"Si": [2.36, 2.36, 2.36, 2.36]}, "next_atom_beyond_those_A": 3.85, "Voronoi_volume_A3": 20.2}, "nearest_atom_to_that_site_now_A": 2.03, "As_to_that_A": 2.2, "levels": {"r²SCAN": {"highest_filled": {"eV": 0.03, "share_near_the_defect": 0.31}, "lowest_empty": {"eV": 0.67, "share_near_the_defect": 0.38}, "cell_moment_muB": 1.0}, "HSE06": {"highest_filled": {"eV": 0.08, "share_near_the_defect": 0.34}, "lowest_empty": {"eV": 1.01, "share_near_the_defect": 0.39}, "cell_moment_muB": 1.0}}, "over_the_lowest_form_eV": {"r²SCAN": 0.0}}, {"form": "B", "As": {"neighbours_A": {"Si": [2.4, 2.41, 2.42, 2.42]}, "next_atom_beyond_those_A": 3.72, "Voronoi_volume_A3": 21.1, "from_the_nearest_Si_site_A": 0.06, "Bader_charge_e": -1.19, "moment_muB": 0.0}, "emptiest_Si_site_before_it_was_emptied": {"neighbours_A": {"Si": [2.36, 2.36, 2.36, 2.36]}, "next_atom_beyond_those_A": 3.85, "Voronoi_volume_A3": 20.2}, "nearest_atom_to_that_site_now_A": 1.93, "As_to_that_A": 3.87, "levels": {"r²SCAN": {"highest_filled": {"eV": 0.18, "share_near_the_defect": 0.41}, "lowest_empty": {"eV": 0.69, "share_near_the_defect": 0.36}, "cell_moment_muB": 1.0}}, "over_the_lowest_form_eV": {"r²SCAN": 1.01}}, {"form": "C", "As": {"neighbours_A": {"Si": [2.42, 2.42, 2.43, 2.43]}, "next_atom_beyond_those_A": 3.84, "Voronoi_volume_A3": 21.4, "from_the_nearest_Si_site_A": 0.02, "Bader_charge_e": -1.21, "moment_muB": 0.0}, "emptiest_Si_site_before_it_was_emptied": {"neighbours_A": {"Si": [2.36, 2.36, 2.36, 2.36]}, "next_atom_beyond_those_A": 3.85, "Voronoi_volume_A3": 20.2}, "nearest_atom_to_that_site_now_A": 2.11, "As_to_that_A": 4.5, "levels": {"r²SCAN": {"highest_filled": {"eV": 0.19, "share_near_the_defect": 0.37}, "lowest_empty": {"eV": 0.77, "share_near_the_defect": 0.38}, "cell_moment_muB": 3.0}}, "over_the_lowest_form_eV": {"r²SCAN": 1.04}}], "main_hops": [{"hop": 1, "between_forms": ["A", "A"], "atoms_that_move_A": [["As", 2.04]], "As_at_the_top": {"neighbours_A": {"Si": [2.78, 2.79, 2.83, 2.83, 2.86, 2.86]}, "next_atom_beyond_those_A": 3.99, "Voronoi_volume_A3": 22.7, "Bader_charge_e": -0.28, "moment_muB": -0.02}, "levels": {"r²SCAN": {"highest_filled": {"eV": 0.05, "share_near_the_defect": 0.31}, "lowest_empty": {"eV": 0.41, "share_near_the_defect": 0.45}, "cell_moment_muB": -1.0}}, "top_over_its_two_ends_eV": {"r²SCAN": [1.08, 1.08]}, "top_over_the_lowest_form_eV": {"r²SCAN": 1.08}}, {"hop": 2, "between_forms": ["B", "A"], "atoms_that_move_A": [["Si", 1.73]], "Si_at_the_top": {"neighbours_A": {"Si": [2.42, 2.51], "As": [2.45]}, "next_atom_beyond_those_A": 2.98, "Voronoi_volume_A3": 22.0, "Bader_charge_e": 0.27, "moment_muB": -0.0}, "levels": {"r²SCAN": {"highest_filled": {"eV": 0.42, "share_near_the_defect": 0.45}, "lowest_empty": {"eV": 0.64, "share_near_the_defect": 0.46}}, "HSE06": {"highest_filled": {"eV": 0.36, "share_near_the_defect": 0.44}, "lowest_empty": {"eV": 0.83, "share_near_the_defect": 0.49}, "cell_moment_muB": 1.0}}, "top_over_its_two_ends_eV": {"r²SCAN": [0.12, 1.13]}, "top_over_the_lowest_form_eV": {"r²SCAN": 1.13}}, {"hop": 3, "between_forms": ["B", "C"], "atoms_that_move_A": [["Si", 1.69]], "Si_at_the_top": {"neighbours_A": {"Si": [2.4, 2.45, 2.46]}, "next_atom_beyond_those_A": 3.09, "Voronoi_volume_A3": 21.7, "Bader_charge_e": 0.15, "moment_muB": -0.09}, "levels": {"r²SCAN": {"highest_filled": {"eV": 0.22, "share_near_the_defect": 0.46}, "lowest_empty": {"eV": 0.71, "share_near_the_defect": 0.48}, "cell_moment_muB": -1.0}, "HSE06": {"highest_filled": {"eV": 0.31, "share_near_the_defect": 0.49}, "lowest_empty": {"eV": 1.03, "share_near_the_defect": 0.5}, "cell_moment_muB": 1.0}}, "top_over_its_two_ends_eV": {"r²SCAN": [0.13, 0.09]}, "top_over_the_lowest_form_eV": {"r²SCAN": 1.14}}], "lowest_route_in_any_direction": {"hops_in_a_repeat": 18, "repeat_A": 3.85, "highest_hop": 3, "migration_barrier_eV": {"r²SCAN": 1.14, "HSE06": 1.17, "DD-PBE0": 1.11, "PBEsol": 0.97}}}], "at_the_boundary": [{"defect": "As in place of Si, with one Si vacancy", "searched": {"PET-MAD": {"starts": 214, "forms": 171, "paths": 227}, "r²SCAN": {"forms": 54, "paths": 27, "further_tops_looked_at": 4}}, "forms": [{"form": "A", "As": {"height_A": 1.98, "neighbours_A": {"Si": [2.4, 2.4, 2.41]}, "next_atom_beyond_those_A": 3.64, "Voronoi_volume_A3": 27.8, "from_the_nearest_Si_site_A": 0.16, "moment_muB": 0.01}, "emptiest_Si_site_before_it_was_emptied": {"height_A": 1.84, "neighbours_A": {"Si": [2.35, 2.36, 2.38, 2.46]}, "next_atom_beyond_those_A": 3.52, "Voronoi_volume_A3": 21.6}, "nearest_atom_to_that_site_now_A": 2.01, "As_to_that_A": 2.25, "host_atoms_well_off_their_sites": 1, "levels": {"r²SCAN": {"highest_filled": {"eV": -0.15, "share_near_the_defect": 0.09}, "lowest_empty": {"eV": 0.79, "share_near_the_defect": 0.1}, "cell_moment_muB": 1.0}, "HSE06": {"highest_filled": {"eV": -0.09, "share_near_the_defect": 0.09}, "lowest_empty": {"eV": 1.16, "share_near_the_defect": 0.1}, "cell_moment_muB": 1.0}}, "over_the_lowest_form_eV": {"r²SCAN": 0.0}}, {"form": "B", "As": {"height_A": 1.9, "neighbours_A": {"Si": [2.41, 2.41, 2.44]}, "next_atom_beyond_those_A": 3.74, "Voronoi_volume_A3": 28.3, "from_the_nearest_Si_site_A": 0.14, "moment_muB": -0.01}, "emptiest_Si_site_before_it_was_emptied": {"height_A": 1.83, "neighbours_A": {"Si": [2.36, 2.37, 2.41, 2.46]}, "next_atom_beyond_those_A": 3.5, "Voronoi_volume_A3": 21.9}, "nearest_atom_to_that_site_now_A": 2.0, "As_to_that_A": 2.33, "host_atoms_well_off_their_sites": 1, "levels": {"r²SCAN": {"highest_filled": {"eV": -0.15, "share_near_the_defect": 0.06}, "lowest_empty": {"eV": 0.78, "share_near_the_defect": 0.09}, "cell_moment_muB": -1.0}}, "over_the_lowest_form_eV": {"r²SCAN": 0.09}}, {"form": "C", "As": {"height_A": 3.14, "neighbours_A": {"Si": [2.4, 2.42, 2.42]}, "next_atom_beyond_those_A": 3.7, "Voronoi_volume_A3": 27.1, "from_the_nearest_Si_site_A": 0.13, "moment_muB": 0.02}, "emptiest_Si_site_before_it_was_emptied": {"height_A": 2.0, "neighbours_A": {"Si": [2.37, 2.39, 2.41, 2.43]}, "next_atom_beyond_those_A": 3.73, "Voronoi_volume_A3": 22.6}, "nearest_atom_to_that_site_now_A": 2.13, "As_to_that_A": 2.26, "levels": {"r²SCAN": {"highest_filled": {"eV": -0.16, "share_near_the_defect": 0.32}, "lowest_empty": {"eV": 0.73, "share_near_the_defect": 0.4}, "cell_moment_muB": 1.0}}, "over_the_lowest_form_eV": {"r²SCAN": 0.55}}, {"form": "D", "As": {"height_A": 2.03, "neighbours_A": {"Si": [2.42, 2.43, 2.47]}, "next_atom_beyond_those_A": 3.68, "Voronoi_volume_A3": 28.0, "from_the_nearest_Si_site_A": 0.14, "Bader_charge_e": -0.76, "moment_muB": 0.02}, "emptiest_Si_site_before_it_was_emptied": {"height_A": 3.23, "neighbours_A": {"Si": [2.36, 2.38, 2.39, 2.39]}, "next_atom_beyond_those_A": 3.81, "Voronoi_volume_A3": 20.7}, "nearest_atom_to_that_site_now_A": 2.02, "As_to_that_A": 2.32, "levels": {"r²SCAN": {"highest_filled": {"eV": -0.15, "share_near_the_defect": 0.33}, "lowest_empty": {"eV": 0.71, "share_near_the_defect": 0.4}, "cell_moment_muB": 1.0}}, "over_the_lowest_form_eV": {"r²SCAN": 0.7}}], "main_hops": [{"hop": 1, "between_forms": ["one that isn't listed", "one that isn't listed"], "atoms_that_move_A": [["Si", 2.22], ["Si", 1.61]], "Si_at_the_top": {"height_A": 0.77, "neighbours_A": {"Si": [2.45, 2.65, 2.77, 2.96], "As": [2.69]}, "next_atom_beyond_those_A": 3.53, "Voronoi_volume_A3": 23.7, "Bader_charge_e": 0.19, "moment_muB": 0.07}, "levels": {"r²SCAN": {"highest_filled": {"eV": -0.01, "share_near_the_defect": 0.55}, "lowest_empty": {"eV": 0.54, "share_near_the_defect": 0.54}, "cell_moment_muB": 1.0}}, "top_over_the_lowest_form_eV": {"r²SCAN": 2.07}}, {"hop": 2, "between_forms": ["one that isn't listed", "one that isn't listed"], "atoms_that_move_A": [["Si", 2.4], ["Si", 2.19], ["Si", 0.88]], "Si_at_the_top": {"height_A": 0.02, "neighbours_A": {"Si": [2.33, 2.35, 2.45, 2.59]}, "next_atom_beyond_those_A": 3.41, "Voronoi_volume_A3": 21.8, "moment_muB": -0.01}, "levels": {"r²SCAN": {"highest_filled": {"eV": 0.06, "share_near_the_defect": 0.48}, "lowest_empty": {"eV": 0.47, "share_near_the_defect": 0.52}, "cell_moment_muB": 1.0}, "HSE06": {"highest_filled": {"eV": 0.15, "share_near_the_defect": 0.56}, "lowest_empty": {"eV": 0.77, "share_near_the_defect": 0.54}, "cell_moment_muB": 1.0}}, "top_over_the_lowest_form_eV": {"r²SCAN": 2.12}}, {"hop": 3, "between_forms": ["C", "D"], "atoms_that_move_A": [["As", 2.19]], "As_at_the_top": {"height_A": 2.69, "neighbours_A": {"Si": [2.59, 2.63, 2.83, 2.96]}, "next_atom_beyond_those_A": 3.32, "Voronoi_volume_A3": 26.0, "Bader_charge_e": -0.34, "moment_muB": -0.03}, "levels": {"r²SCAN": {"highest_filled": {"eV": -0.13, "share_near_the_defect": 0.34}, "lowest_empty": {"eV": 0.38, "share_near_the_defect": 0.46}, "cell_moment_muB": -1.0}, "HSE06": {"highest_filled": {"eV": -0.04, "share_near_the_defect": 0.38}, "lowest_empty": {"eV": 0.65, "share_near_the_defect": 0.48}, "cell_moment_muB": 1.0}}, "top_over_its_two_ends_eV": {"r²SCAN": [1.58, 1.44]}, "top_over_the_lowest_form_eV": {"r²SCAN": 2.14}}], "lowest_route_along_[1-10]": {"hops_in_a_repeat": 42, "repeat_A": {"[1-10]": 5.77, "[33-2]": 6.38}, "highest_hop": 3, "migration_barrier_eV": {"r²SCAN": 2.14, "HSE06": 2.24, "DD-PBE0": 2.02, "PBEsol": 1.82}}, "lowest_route_along_[33-2]": {"hops_in_a_repeat": 42, "repeat_A": {"[1-10]": 5.77, "[33-2]": 6.38}, "highest_hop": 3, "migration_barrier_eV": {"r²SCAN": 2.14, "HSE06": 2.24, "DD-PBE0": 2.02, "PBEsol": 1.82}}}], "result": {"in the perfect crystal": {"migration_barrier_eV": {"r²SCAN": 1.14, "HSE06": 1.17, "DD-PBE0": 1.11, "PBEsol": 0.97}}, "along [1-10]": {"migration_barrier_eV": {"r²SCAN": 2.14, "HSE06": 2.24, "DD-PBE0": 2.02, "PBEsol": 1.82}}, "along [33-2]": {"migration_barrier_eV": {"r²SCAN": 2.14, "HSE06": 2.24, "DD-PBE0": 2.02, "PBEsol": 1.82}}, "segregation_energy_eV_negative_if_bound": {"r²SCAN": -0.89, "HSE06": -0.9, "DD-PBE0": -0.8, "PBEsol": -0.62}, "easiest_top_over_the_lowest_state_in_the_perfect_crystal_eV": {"r²SCAN": 1.25, "HSE06": 1.34, "DD-PBE0": 1.22}, "easiest_direction_less_the_perfect_crystal_eV": {"r²SCAN": 1.0, "HSE06": 1.07, "DD-PBE0": 0.91}, "with_the_segregation_energy_counted": {"about": "That difference plus the segregation energy is the change in the activation energy of the flux that this defect carries, while it's dilute and in equilibrium with the perfect crystal. A strongly bound one soon fills its sites, and then gains less. Another defect may carry more.", "easiest_direction_less_the_perfect_crystal_eV": {"r²SCAN": 0.11, "HSE06": 0.17, "DD-PBE0": 0.11}}, "log10_rates": {"about": "The common logarithm of (kT/h) exp(−E/kT), per second, with that migration barrier as E. The prefactor is assumed, and entropies and correlation are left out, so it may be off by a few powers of ten. It's for a defect that is already there.", "at_400_C": {"easiest direction": {"r²SCAN": -2.9, "HSE06": -3.6, "DD-PBE0": -2.0, "PBEsol": -0.5, "spread": 3.1}, "perfect crystal": {"r²SCAN": 4.6, "HSE06": 4.4, "DD-PBE0": 4.8, "PBEsol": 5.9, "spread": 1.5}}, "at_1000_C": {"easiest direction": {"r²SCAN": 5.0, "HSE06": 4.6, "DD-PBE0": 5.4, "PBEsol": 6.2, "spread": 1.6}, "perfect crystal": {"r²SCAN": 8.9, "HSE06": 8.8, "DD-PBE0": 9.0, "PBEsol": 9.6, "spread": 0.8}}}}, "structures": {"of": "As in place of Si, with one Si vacancy, at the boundary, relaxed in r²SCAN", "cell_A": [[9.6241, 6.3839, 0.0], [-3.8497, 12.7679, 0.0], [0.0, 0.0, 33.8121]], "boundary_at_z_A": 16.91, "symbols": "Si Si Si Si Si Si Si Si Si Si Si Si Si Si Si Si Si Si Si Si Si Si Si Si Si Si Si Si Si Si Si Si Si Si Si Si Si Si Si Si Si Si Si Si Si Si Si Si Si Si Si Si Si Si Si Si Si Si Si Si Si Si Si Si Si Si Si Si Si Si Si Si Si Si Si Si Si Si Si Si Si Si Si Si Si Si Si Si Si Si Si Si Si Si Si Si Si Si Si Si Si Si Si Si Si Si Si Si Si Si Si Si Si Si Si Si Si Si Si Si Si Si Si Si Si Si Si Si Si Si Si Si Si Si Si Si Si Si Si Si Si Si Si Si Si Si Si Si Si Si Si Si Si Si Si Si Si Si Si Si Si Si Si Si Si Si Si Si Si Si Si Si Si Si Si Si Si Si Si Si Si Si Si Si Si Si Si Si Si Si Si Si Si Si Si Si Si Si Si Si Si Si Si Si Si Si Si Si Si Si Si Si Si Si Si Si Si Si Si Si Si Si Si Si Si Si Si Si Si Si Si Si Si Si Si Si Si Si As", "lowest_form_A": [[4.8, 5.79, 0.0], [2.8, 4.47, 0.0], [8.7, 6.03, 0.0], [6.86, 4.53, 0.0], [2.2, 3.12, 1.83], [7.44, 3.18, 1.84], [2.82, 0.79, 2.0], [2.82, 0.79, 31.82], [7.44, 3.18, 31.97], [2.2, 3.12, 31.98], [6.72, 12.17, 0.0], [4.72, 10.86, 0.0], [10.63, 12.41, 0.0], [8.78, 10.91, 0.0], [4.13, 9.5, 1.83], [9.37, 9.57, 1.84], [4.75, 7.17, 2.0], [4.75, 7.17, 31.82], [9.37, 9.57, 31.97], [4.13, 9.5, 31.98], [8.65, 18.56, 0.0], [6.65, 17.24, 0.0], [12.55, 18.8, 0.0], [10.71, 17.3, 0.0], [6.05, 15.88, 1.83], [11.29, 15.95, 1.84], [6.67, 13.56, 2.0], [6.67, 13.56, 31.82], [11.29, 15.95, 31.97], [6.05, 15.88, 31.98], [6.79, 0.9, 2.04], [4.81, 0.35, 3.25], [0.95, 0.2, 3.33], [6.81, 4.4, 3.77], [2.82, 4.28, 3.8], [4.83, 3.76, 4.93], [8.64, 3.78, 5.12], [4.8, 1.44, 5.34], [0.95, 1.42, 5.39], [2.89, 0.87, 6.62], [6.69, 0.85, 6.63], [4.81, 4.92, 7.0], [8.65, 4.93, 7.15], [2.91, 4.34, 8.3], [6.69, 4.34, 8.31], [2.9, 2.02, 8.71], [6.66, 2.02, 8.7], [1.01, 1.47, 10.0], [4.76, 1.45, 10.04], [2.9, 5.5, 10.36], [6.68, 5.48, 10.37], [8.65, 4.94, 11.54], [4.77, 4.9, 11.66], [1.06, 2.6, 12.14], [4.71, 2.59, 12.19], [6.8, 2.08, 13.12], [2.85, 1.92, 13.67], [8.63, 6.15, 13.59], [4.78, 6.1, 13.69], [6.76, 5.56, 14.92], [2.79, 1.82, 16.41], [7.4, 3.24, 15.08], [6.81, 1.88, 16.9], [0.93, 0.37, 16.78], [4.82, 0.56, 16.84], [7.42, 3.24, 18.72], [2.22, 3.19, 18.42], [6.8, 5.55, 18.9], [2.84, 5.46, 18.84], [4.79, 6.01, 20.1], [8.7, 6.18, 20.17], [2.84, 2.0, 20.45], [6.82, 2.08, 20.68], [4.78, 2.61, 21.74], [1.03, 2.6, 21.89], [4.8, 4.92, 22.18], [8.7, 4.95, 22.22], [6.73, 5.5, 23.42], [2.92, 5.52, 23.47], [4.8, 1.44, 23.83], [1.0, 1.45, 23.94], [6.7, 2.02, 25.13], [2.93, 2.02, 25.15], [6.72, 4.36, 25.49], [2.93, 4.35, 25.52], [8.67, 4.93, 26.67], [4.83, 4.93, 26.8], [6.72, 0.85, 27.19], [2.91, 0.87, 27.22], [0.96, 1.43, 28.43], [4.83, 1.44, 28.48], [8.65, 3.79, 28.7], [4.84, 3.76, 28.88], [2.83, 4.28, 30.0], [6.82, 4.4, 30.04], [0.95, 0.2, 30.48], [4.82, 0.35, 30.57], [6.79, 0.9, 31.78], [8.72, 7.28, 2.03], [6.75, 6.73, 3.25], [2.86, 6.58, 3.32], [8.74, 10.78, 3.76], [4.75, 10.66, 3.81], [6.76, 10.14, 4.93], [10.57, 10.16, 5.11], [6.76, 7.82, 5.36], [2.86, 7.81, 5.36], [4.82, 7.24, 6.56], [8.67, 7.23, 6.66], [6.75, 11.31, 7.01], [10.58, 11.31, 7.14], [4.84, 10.73, 8.27], [8.64, 10.72, 8.32], [4.82, 8.39, 8.61], [8.67, 8.4, 8.74], [2.88, 7.8, 9.8], [6.7, 7.8, 9.9], [4.82, 11.9, 10.31], [8.67, 11.87, 10.38], [10.62, 11.3, 11.63], [6.72, 11.32, 11.58], [2.89, 8.96, 11.81], [6.68, 9.0, 11.92], [8.62, 8.46, 13.12], [4.75, 8.39, 13.13], [10.64, 12.54, 13.65], [6.72, 12.45, 13.65], [4.77, 11.86, 14.87], [8.68, 12.02, 14.91], [4.15, 9.59, 15.06], [8.56, 9.67, 15.09], [8.7, 8.26, 16.9], [2.87, 6.78, 16.86], [6.74, 6.92, 16.93], [4.72, 8.24, 16.89], [9.37, 9.65, 18.65], [4.11, 9.58, 18.73], [8.73, 11.96, 18.87], [4.76, 11.85, 18.91], [6.74, 12.41, 20.11], [10.63, 12.54, 20.17], [4.75, 8.35, 20.63], [8.75, 8.49, 20.63], [6.73, 9.0, 21.77], [2.92, 8.96, 21.98], [6.74, 11.32, 22.19], [10.62, 11.33, 22.22], [8.66, 11.88, 23.43], [4.84, 11.91, 23.46], [6.74, 7.82, 23.84], [2.9, 7.82, 24.0], [8.66, 8.41, 25.12], [4.86, 8.4, 25.16], [8.64, 10.74, 25.5], [4.85, 10.74, 25.52], [10.59, 11.32, 26.67], [6.76, 11.32, 26.8], [8.66, 7.24, 27.18], [4.84, 7.26, 27.22], [2.88, 7.81, 28.43], [6.76, 7.83, 28.47], [10.57, 10.17, 28.7], [6.77, 10.14, 28.88], [4.75, 10.67, 30.0], [8.74, 10.78, 30.05], [2.87, 6.59, 30.48], [6.74, 6.73, 30.57], [8.72, 7.28, 31.78], [10.64, 13.67, 2.02], [8.66, 13.11, 3.24], [4.79, 12.97, 3.34], [10.66, 17.17, 3.76], [6.67, 17.05, 3.81], [8.68, 16.53, 4.93], [12.49, 16.55, 5.1], [8.67, 14.2, 5.33], [4.78, 14.2, 5.39], [6.75, 13.63, 6.58], [10.56, 13.61, 6.6], [8.66, 17.7, 7.0], [12.5, 17.7, 7.13], [6.77, 17.12, 8.3], [10.55, 17.12, 8.3], [6.77, 14.78, 8.65], [10.55, 14.78, 8.65], [4.8, 14.2, 9.79], [8.66, 14.19, 9.95], [6.75, 18.29, 10.36], [10.56, 18.27, 10.36], [12.52, 17.7, 11.54], [8.65, 17.68, 11.6], [4.8, 15.36, 11.8], [8.64, 15.36, 12.01], [10.66, 14.83, 13.13], [6.64, 14.76, 13.13], [12.54, 18.92, 13.58], [8.66, 18.7, 13.71], [6.65, 18.18, 14.85], [10.68, 18.29, 14.9], [5.99, 15.93, 15.06], [11.32, 16.01, 15.07], [10.68, 14.68, 16.89], [4.77, 13.11, 16.9], [8.66, 13.38, 16.9], [6.6, 14.61, 16.9], [11.28, 16.03, 18.71], [6.03, 15.98, 18.71], [10.65, 18.35, 18.86], [6.7, 18.28, 18.84], [8.66, 18.8, 20.07], [12.53, 18.93, 20.19], [6.68, 14.75, 20.62], [10.67, 14.84, 20.67], [8.65, 15.38, 21.78], [4.85, 15.36, 21.98], [8.66, 17.71, 22.17], [12.53, 17.7, 22.24], [10.57, 18.27, 23.43], [6.77, 18.3, 23.46], [8.66, 14.21, 23.86], [4.83, 14.21, 24.0], [10.56, 14.79, 25.15], [6.78, 14.79, 25.16], [10.56, 17.12, 25.5], [6.78, 17.12, 25.51], [12.51, 17.7, 26.67], [8.68, 17.7, 26.81], [10.57, 13.61, 27.2], [6.76, 13.64, 27.23], [4.8, 14.2, 28.43], [8.68, 14.21, 28.48], [12.5, 16.55, 28.7], [8.69, 16.53, 28.88], [6.67, 17.05, 30.0], [10.66, 17.17, 30.05], [4.8, 12.97, 30.48], [8.67, 13.12, 30.58], [10.64, 13.67, 31.78], [2.87, 5.34, 14.93]], "top_of_the_easiest_route_A": [[4.8, 5.79, 0.0], [2.8, 4.47, 0.0], [8.7, 6.03, 0.0], [6.86, 4.53, 0.0], [2.2, 3.12, 1.83], [7.44, 3.18, 1.84], [2.82, 0.79, 2.0], [2.82, 0.79, 31.82], [7.44, 3.18, 31.97], [2.2, 3.12, 31.98], [6.72, 12.17, 0.0], [4.72, 10.86, 0.0], [10.63, 12.41, 0.0], [8.78, 10.91, 0.0], [4.13, 9.5, 1.83], [9.37, 9.57, 1.84], [4.75, 7.17, 2.0], [4.75, 7.17, 31.82], [9.37, 9.57, 31.97], [4.13, 9.5, 31.98], [8.65, 18.56, 0.0], [6.65, 17.24, 0.0], [12.55, 18.8, 0.0], [10.71, 17.3, 0.0], [6.05, 15.88, 1.83], [11.29, 15.95, 1.84], [6.67, 13.56, 2.0], [6.67, 13.56, 31.82], [11.29, 15.95, 31.97], [6.05, 15.88, 31.98], [6.79, 0.9, 2.02], [4.82, 0.35, 3.23], [0.95, 0.2, 3.32], [6.82, 4.4, 3.76], [2.83, 4.28, 3.8], [4.84, 3.76, 4.91], [8.65, 3.79, 5.1], [4.83, 1.44, 5.32], [0.96, 1.43, 5.37], [2.92, 0.87, 6.57], [6.73, 0.85, 6.6], [4.83, 4.94, 6.98], [8.67, 4.94, 7.12], [2.96, 4.35, 8.31], [6.71, 4.35, 8.27], [2.95, 2.01, 8.64], [6.71, 2.03, 8.64], [0.99, 1.44, 9.79], [4.83, 1.44, 9.96], [2.98, 5.53, 10.38], [6.73, 5.51, 10.33], [8.67, 4.95, 11.52], [4.89, 4.99, 11.69], [1.01, 2.59, 11.8], [4.8, 2.65, 12.03], [6.82, 2.04, 13.07], [2.82, 1.98, 13.16], [2.79, 5.45, 14.96], [8.46, 6.19, 13.54], [2.15, 3.18, 15.08], [7.48, 3.11, 15.03], [6.8, 1.88, 16.9], [0.85, 0.34, 16.89], [4.79, 0.57, 16.9], [2.72, 1.82, 16.9], [7.39, 3.27, 18.71], [2.14, 3.19, 18.73], [6.76, 5.59, 18.8], [2.8, 5.47, 18.93], [4.79, 6.03, 20.1], [8.63, 6.18, 20.17], [2.78, 1.98, 20.65], [6.77, 2.1, 20.69], [4.76, 2.62, 21.81], [0.94, 2.59, 21.99], [4.78, 4.94, 22.2], [8.64, 4.95, 22.24], [6.7, 5.51, 23.46], [2.89, 5.53, 23.48], [4.78, 1.44, 23.88], [0.94, 1.44, 24.02], [6.68, 2.02, 25.17], [2.9, 2.02, 25.18], [6.69, 4.36, 25.52], [2.91, 4.36, 25.53], [8.64, 4.94, 26.69], [4.8, 4.94, 26.82], [6.7, 0.85, 27.22], [2.89, 0.88, 27.24], [0.94, 1.43, 28.45], [4.81, 1.44, 28.49], [8.63, 3.79, 28.71], [4.83, 3.76, 28.89], [2.82, 4.29, 30.01], [6.8, 4.4, 30.05], [0.94, 0.2, 30.49], [4.81, 0.35, 30.58], [6.79, 0.9, 31.79], [8.72, 7.28, 2.03], [6.74, 6.73, 3.23], [2.87, 6.59, 3.32], [8.75, 10.79, 3.76], [4.76, 10.67, 3.8], [6.77, 10.14, 4.92], [10.59, 10.17, 5.11], [6.76, 7.83, 5.31], [2.89, 7.82, 5.36], [4.84, 7.26, 6.56], [8.66, 7.23, 6.59], [6.76, 11.32, 6.99], [10.62, 11.32, 7.14], [4.86, 10.74, 8.27], [8.65, 10.74, 8.29], [4.86, 8.4, 8.62], [8.65, 8.41, 8.63], [2.93, 7.81, 9.81], [6.75, 7.84, 9.92], [4.84, 11.91, 10.32], [8.68, 11.9, 10.34], [10.63, 11.33, 11.55], [6.75, 11.36, 11.58], [3.02, 8.86, 11.88], [6.76, 9.05, 11.96], [8.74, 8.49, 13.07], [4.94, 8.29, 13.25], [10.63, 12.55, 13.59], [6.73, 12.42, 13.68], [4.75, 11.86, 14.88], [8.73, 11.97, 14.9], [4.11, 9.58, 15.06], [9.33, 9.64, 15.06], [8.69, 8.29, 16.87], [2.82, 6.74, 16.92], [6.64, 7.03, 16.79], [4.64, 8.28, 16.93], [9.3, 9.65, 18.71], [4.06, 9.61, 18.77], [8.7, 11.97, 18.9], [4.73, 11.87, 18.94], [6.71, 12.42, 20.13], [10.58, 12.56, 20.22], [4.71, 8.36, 20.66], [8.69, 8.47, 20.68], [6.68, 9.0, 21.81], [2.88, 8.97, 22.0], [6.7, 11.32, 22.22], [10.57, 11.33, 22.26], [8.62, 11.89, 23.46], [4.81, 11.92, 23.49], [6.71, 7.83, 23.88], [2.87, 7.82, 24.02], [8.61, 8.41, 25.17], [4.82, 8.41, 25.18], [8.61, 10.74, 25.52], [4.83, 10.74, 25.54], [10.57, 11.32, 26.68], [6.73, 11.32, 26.82], [8.63, 7.23, 27.22], [4.82, 7.26, 27.25], [2.86, 7.82, 28.45], [6.74, 7.83, 28.49], [10.56, 10.17, 28.71], [6.75, 10.15, 28.9], [4.74, 10.67, 30.01], [8.73, 10.79, 30.05], [2.86, 6.59, 30.49], [6.74, 6.73, 30.58], [8.71, 7.28, 31.79], [10.64, 13.67, 2.02], [8.67, 13.12, 3.23], [4.8, 12.97, 3.32], [10.67, 17.17, 3.76], [6.68, 17.05, 3.8], [8.7, 16.53, 4.92], [12.5, 16.56, 5.1], [8.69, 14.21, 5.32], [4.81, 14.2, 5.36], [6.77, 13.64, 6.56], [10.59, 13.62, 6.61], [8.69, 17.7, 6.99], [12.52, 17.71, 7.12], [6.78, 17.12, 8.27], [10.58, 17.13, 8.3], [6.79, 14.78, 8.62], [10.59, 14.8, 8.65], [4.83, 14.2, 9.78], [8.68, 14.22, 9.92], [6.77, 18.29, 10.32], [10.61, 18.25, 10.38], [12.58, 17.63, 11.57], [8.66, 17.7, 11.6], [4.85, 15.36, 11.79], [8.67, 15.38, 11.99], [10.69, 14.84, 13.1], [6.69, 14.74, 13.14], [12.51, 18.9, 13.58], [8.57, 18.8, 13.68], [6.51, 18.27, 14.86], [10.6, 18.34, 14.9], [6.04, 15.95, 15.05], [11.27, 16.03, 15.06], [10.66, 14.68, 16.9], [4.76, 13.11, 16.91], [8.67, 13.35, 16.9], [6.61, 14.61, 16.9], [11.23, 16.04, 18.74], [6.0, 15.96, 18.74], [10.62, 18.36, 18.9], [6.65, 18.24, 18.91], [8.62, 18.8, 20.12], [12.5, 18.95, 20.22], [6.63, 14.75, 20.66], [10.62, 14.86, 20.7], [8.61, 15.39, 21.82], [4.8, 15.36, 21.99], [8.62, 17.7, 22.21], [12.5, 17.72, 22.26], [10.54, 18.27, 23.46], [6.72, 18.3, 23.47], [8.63, 14.21, 23.88], [4.79, 14.21, 24.02], [10.53, 14.79, 25.17], [6.74, 14.79, 25.18], [10.54, 17.12, 25.52], [6.75, 17.13, 25.53], [12.49, 17.7, 26.69], [8.65, 17.71, 26.82], [10.55, 13.62, 27.22], [6.74, 13.64, 27.25], [4.78, 14.2, 28.45], [8.66, 14.21, 28.49], [12.48, 16.56, 28.71], [8.68, 16.53, 28.89], [6.66, 17.05, 30.01], [10.65, 17.17, 30.05], [4.79, 12.97, 30.49], [8.66, 13.12, 30.58], [10.64, 13.67, 31.79], [5.97, 6.08, 14.22]]}, "run_times": ["search for forms and paths on the learned potential PET-MAD, 2 runs (239 atoms): 40 to 2,907 s each on 16 vCPUs (AMD EPYC 9755, Intel Xeon).", "r²SCAN relaxations of forms, paths and saddles in the DFT code, 29 runs (239 atoms): 31 to 389 s each on one H100.", "search for forms and paths on the learned potential PET-MAD, 17 runs (215 to 239 atoms): 3 to 767 s each on 8 vCPUs (AMD EPYC, AMD EPYC 9755, Intel Xeon).", "force constants on the learned potential PET-MAD, from which DFT's optimiser starts, 11 runs (239 atoms): 55 to 313 s each on 8 vCPUs (AMD EPYC, Intel Xeon).", "r²SCAN single point, with a search for lower electronic states, in the DFT code, 7 runs (239 atoms): 29 to 52 s each on one H100.", "HSE06 stresses of the perfect crystal, for its lattice, in the DFT code (2 atoms): 7 s on 16 vCPUs (AMD EPYC).", "HSE06 single point, with a search for lower electronic states, in the DFT code, 5 runs (216 to 240 atoms): 27 to 84 s each on one H100.", "r²SCAN electronic permittivity of the perfect crystal (2 atoms): 3 s on 16 vCPUs (AMD EPYC).", "DD-PBE0 stresses of the perfect crystal, for its lattice, in the DFT code (2 atoms): 12 s on 16 vCPUs (AMD EPYC).", "DD-PBE0 single point, with a search for lower electronic states, in the DFT code, 4 runs (239 to 240 atoms): 43 to 68 s each on one H100.", "PBEsol stresses of the perfect crystal, for its lattice, in the DFT code (2 atoms): 3 s on 16 vCPUs (AMD EPYC).", "PBEsol single point, with a search for lower electronic states, in the DFT code, 4 runs (239 to 240 atoms): 16 to 27 s each on one H100.", "r²SCAN single point, with a search for lower electronic states, in the DFT code, 2 runs (216 to 240 atoms): 206 to 450 s each on 16 vCPUs (AMD EPYC, AMD EPYC 9755).", "r²SCAN band edges of the perfect crystal (2 atoms): 3 s on 16 vCPUs (AMD EPYC).", "HSE06 band edges of the perfect crystal (2 atoms): 5 s on 16 vCPUs (AMD EPYC).", "DD-PBE0 band edges of the perfect crystal (2 atoms): 5 s on 16 vCPUs (AMD EPYC).", "PBEsol band edges of the perfect crystal (2 atoms): 3 s on 16 vCPUs (AMD EPYC).", "r²SCAN relaxations of forms, paths and saddles in the DFT code, 9 runs (215 atoms): 433 to 5,968 s each on 16 vCPUs (AMD EPYC, Intel Xeon).", "r²SCAN single point, with a search for lower electronic states, in the DFT code, 6 runs (215 atoms): 22 to 43 s each on one H200.", "HSE06 single point, with a search for lower electronic states, in the DFT code, 3 runs (215 atoms): 27 to 51 s each on one H200.", "DD-PBE0 single point, with a search for lower electronic states, in the DFT code, 4 runs (215 to 216 atoms): 28 to 39 s each on one H200.", "PBEsol single point, with a search for lower electronic states, in the DFT code, 3 runs (215 to 216 atoms): 182 to 634 s each on 8 vCPUs (AMD EPYC).", "PBEsol single point, with a search for lower electronic states, in the DFT code, in which at least one calculation stopped for want of memory (215 atoms): 534 s on 8 vCPUs (AMD EPYC).", "PBEsol single point, with a search for lower electronic states, in the DFT code (215 atoms): 275 s on 16 vCPUs (AMD EPYC)."]}